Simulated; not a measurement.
{"formula": "CeAl2Ge2", "space_group": "P-3m1", "property": "a calculation that gave no result", "of": {"calculation": "small strains"}, "method": {"name": "small strains, for the crystal as relaxed in r²SCAN", "program": "The DFT code for the ground state"}, "notes": ["The remaining notes are on the crystal's structure and ground state.", "r²SCAN leaves the 4f electron of trivalent Ce at the Fermi level, which can make an insulator a metal. A partly filled 4f shell has several states in r²SCAN, and a calculation can end in one that is up to 0.1 eV per atom above the lowest.", "r²SCAN can give a metal moments that are too large, or that the real one lacks, and can choose the wrong order."], "caution": "The crystal's structure or ground state is in some doubt; see the notes after the results.", "structure": {"cell": {"a": 4.268, "c": 6.977}, "sites": [["Ce", "1a", 0, 0, 0], ["Al", "2d", "1/3", "2/3", 0.3632], ["Ge", "2d", "1/3", "2/3", 0.7312]], "relaxed_in": "r²SCAN", "starting_structure": "a calculated one from the Materials Project"}, "ground_state": {"method": "r²SCAN", "program": "dft", "energy_above_hull_meV_per_atom": 0, "magnetic_order": "antiferromagnetic", "kind_of_order_is_decided_in_this_method": false}, "notes_on_the_results": {"notes": ["A strained cell's electrons did not reach self-consistency.", "The remaining notes are on the crystal's structure and ground state.", "The magnetic order is undecided, since the states that were compared may fill their orbitals differently.", "In its magnetic order, a distortion strains the crystal by up to 0.4%, which is averaged out in the structure that is given."]}, "run_times": {"this_calculation": ["r²SCAN relaxation in a fixed cell for the elastic constants, with its SCF unconverged, 5 runs (10 atoms, 1,350 k-points, spin-polarised): 4.7 to 17 min each on 16 vCPUs (AMD EPYC), summing to 53 min.", "r²SCAN relaxation in a fixed cell for the elastic constants, 4 runs (10 atoms, 1,350 k-points, spin-polarised): from 4.5 min (3 steps) to 12 min (4 steps) on 16 vCPUs (AMD EPYC), summing to 32 min.", "Together these used 23 vCPU-hours."]}}